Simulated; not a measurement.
{"subject": "Diffusion of one Ti adatom on monolayer MoS₂ under 3% of biaxial tension", "series": ["Adatoms on monolayer MoS₂ under 3% of biaxial tension, in which the adatom changes", "Ti adatoms on monolayer MoS₂, under strain, in which the biaxial strain changes"], "substrate": "The cell has Mo₁₆S₃₂ and one adatom, in 13.07 × 13.07 Å at 60°, and is 18.6 Å high. The sheet is free-standing, with no atom held, and its unstrained r²SCAN+rVV10 lattice constant is 3.172 Å. The clean slab was relaxed in each semilocal method, also from one random shake, which found nothing lower by over 0.02 eV.", "method": {"r²SCAN+rVV10": "Plane-wave PAW in the DFT code, with a cutoff of 450 eV (the middle of a smooth one), 2 × 2 k-points centred on Γ, Gaussian smearing of 0.01 eV extrapolated to zero, and a dipole correction. Spin is collinear, with a free moment. Each site and saddle is converged to 0.03 eV/Å on DFT's own forces, and each saddle's DFT curvature along its path is negative or nearly zero, unless a doubt says otherwise. Forces had an SCF tolerance of 1e-6 eV an atom, which is looser than the default. Each energy had the default, and the program's search for lower electronic states.", "rev-vdW-DF2": "Converged in the same way at its own lattice constant (-0.1%), with a cutoff of 420 eV. r²SCAN+rVV10's points didn't give its barriers, so it had a search of its own, from those paths.", "PBEsol": "Converged in the same way at its own lattice constant (-1.0%), with a cutoff of 420 eV. r²SCAN+rVV10's points didn't give its barriers, so it had a search of its own, from those paths.", "HSE06+D3(BJ)": "Single points on r²SCAN+rVV10's structures, at 420 eV, with the search for lower electronic states. D3 has its published weights, under which its coefficients can jump along a path, so the barriers are HSE06's without it. Only each route's highest saddle was repeated.", "search": "The learned potential PET-MAD-S v1.6.0, corrected to this case's 17 r²SCAN+rVV10 points, proposed the structures. From 6 unlike places it found 2 sites and traced 2 paths between sites. Exchange with the surface's atoms isn't covered. Every energy here is DFT's, but which sites a saddle joins, and the stability of each point in other directions, rest on that corrected potential.", "left_out": "The energies have no zero-point or thermal part, and no spin–orbit coupling. The cell is neutral, and the surface has no defects but those named."}, "known_errors": ["Against 87 measured barriers on flat faces, mostly of metals, r²SCAN+rVV10's median error is 26% (0.08 eV), more often too high than too low, which misses our mark of 20%. Between cases that share an adatom or a substrate and differ by over 0.1 eV, it has the right order in 169 of 186 pairs, with a mean error of 47% of the mean difference. The measurements have errors too, and those of different laboratories sometimes differ severalfold. Only 9 of them aren't on metals (Ge(001), Si(001), TiO2(110), graphene), and there the median error is 31% (0.09 eV), or 26% in PBEsol.", "Against 26 measured adsorption energies of metal atoms, nearly all on metals, r²SCAN+rVV10's median error is 26% (0.53 eV; always guessing the measured median gives 15%), and it binds too strongly in 21. That misses our mark of 10%.", "A harder search from other starts, begun on another potential, was made for 10 random cases of this sort. It changed 1 of 8 barriers by over 0.03 eV (+0.03 eV), and 1 more had a value in only one of the searches. Rearranged structures are only met by chance, and it met one over 0.1 eV below the usual search's lowest in none of those cases. In one its lowest site was 0.4 eV (15%) higher.", "In 5 random cases on sheets, a wider cell changed barriers by a mean of 0.01 eV (2% of their mean size) and at most 0.02 eV, and adsorption energies by a mean of 0.03 eV (1% of their mean size) and at most 0.08 eV. In 1 case the larger cell gave no barrier."], "meanings": "An adsorption energy is from the clean slab and the free atom, and is negative where the atom binds. A barrier for hopping is the highest saddle on the lowest route that was found from the adatom's lowest site to a copy of it, less that site's energy. A structure counts as rearranged, and not as a site, if an atom of the slab has left its place, or if the adatom lies over 2 Å below where it would touch the slab from above (by covalent radii).", "doubts": ["Some of these results are doubtful; see the notes after them."], "energies_eV": {"barrier for hopping, in the easiest direction": {"r²SCAN+rVV10": 0.409, "rev-vdW-DF2": 0.798, "PBEsol": 0.892, "HSE06": 0.4}, "adsorption energy": {"r²SCAN+rVV10": -2.718, "rev-vdW-DF2": -3.174, "PBEsol": -3.503, "HSE06+D3(BJ)": -2.873}}, "agreement_between_methods": ["The barrier for hopping spans 0.492 eV among these 4 methods, or 79% of their mean size.", "The adsorption energy spans 0.785 eV among these 4 methods, or 26% of their mean size.", "They agree on the sign of each energy that more than one of them gives."], "rates_per_second": {"about": "At 25, 100, 250 and 400 °C, for crossing one copy of that saddle from the site that its barrier counts from, by transition-state theory with no tunnelling or recrossing. Every method takes r²SCAN+rVV10's prefactors, which treat the adatom alone, on a held slab, as a quantum harmonic oscillator. The prefactors haven't been checked against measurements, and an error of 0.1 eV in a barrier changes a rate 49-fold at 25 °C and 5.6-fold at 400 °C.", "hopping, in the easiest direction": {"prefactor": "4.7e12, 4.6e12, 4.6e12, 4.6e12 (from vibrations of 5.2, 5.7 and 6.7 THz at the site, and 6.6 and 6.6 THz across the saddle)", "r²SCAN+rVV10": "5.7e5, 1.4e7, 5.3e8, 4.0e9", "rev-vdW-DF2": "1.5e-1, 7.7e1, 9.5e4, 4.9e6", "PBEsol": "3.9e-3, 4.2e0, 1.2e4, 9.6e5", "HSE06": "8.1e5, 1.8e7, 6.5e8, 4.7e9", "fastest_over_slowest": "2.1e8, 4.4e6, 5.5e4, 4.8e3"}}, "routes_in_r²SCAN+rVV10": {"barrier for hopping, in the easiest direction": "Routes of this height span the whole plane. On the corrected potential one of them has 2 moves, of 2.0 and 1.8 Å, and advances by (1.6, -2.8) Å."}, "sites_and_saddles_in_r²SCAN+rVV10": {"lowest site": {"place": "the site above Mo", "nearest_neighbours_A": "1 S at 2.35, 1 S at 2.36, 1 S at 2.42, 1 Mo at 2.93", "height_over_the_clean_slab's_outermost_atom_A": 1.4, "most_displaced_atom_of_the_slab": "S, by 0.10 Å", "adatom's_Bader_charge_e": 1.25, "adatom's_Hirshfeld_moment_muB": 2.0, "cell's_moment_muB": 4.0, "highest_filled_and_lowest_empty_level_at_the_sampled_k_points_from_the_vacuum_eV": {"HSE06+D3(BJ)": [-3.85, -3.52]}, "atoms_around_the_adatom_A": "Ti 0.00 0.00 0.00; S 1.72 0.88 -1.35; S -1.72 0.87 -1.35; S 0.00 -1.97 -1.39; Mo 0.00 -0.05 -2.93; S 0.00 3.69 -1.39; S 3.29 -1.99 -1.40; S -3.30 -1.99 -1.40"}, "saddle of the hop": {"energy_over_the_lowest_site_eV": 0.409, "place": "0.8 Å from a hexagon's centre", "nearest_neighbours_A": "2 S at 2.30, 1 S at 2.96, 1 Mo at 3.15", "height_over_the_clean_slab's_outermost_atom_A": 1.44, "most_displaced_atom_of_the_slab": "S, by 0.14 Å", "adatom's_Bader_charge_e": 1.2, "adatom's_Hirshfeld_moment_muB": 2.13, "cell's_moment_muB": 4.0, "adatom's_rough_share_of_the_motion_along_the_path": 0.93, "atoms_around_the_adatom_A": "Ti 0.00 0.00 0.00; S -1.77 -0.12 -1.47; S 1.77 -0.12 -1.46; S 0.00 2.61 -1.41; Mo 0.00 -1.04 -2.97; S 0.00 -2.92 -1.42; Mo -1.67 1.76 -2.98; Mo 1.67 1.76 -2.98"}, "other site 1": {"energy_over_the_lowest_site_eV": 0.038, "place": "a hexagon's centre", "nearest_neighbours_A": "1 S at 2.27, 2 S at 2.28, 3 Mo at 3.16", "height_over_the_clean_slab's_outermost_atom_A": 1.07, "most_displaced_atom_of_the_slab": "S, by 0.19 Å", "adatom's_Bader_charge_e": 1.31, "adatom's_Hirshfeld_moment_muB": 1.68, "cell's_moment_muB": 4.0, "atoms_around_the_adatom_A": "Ti 0.00 0.00 0.00; S 0.00 2.05 -0.98; S 1.78 -1.03 -0.98; S -1.78 -1.03 -0.98; Mo 1.64 0.94 -2.53; Mo -1.64 0.94 -2.53; Mo 0.00 -1.90 -2.53; S 3.30 1.90 -1.06; S -3.30 1.90 -1.06; S 0.00 -3.82 -1.06"}}, "in_the_other_searches": {"rev-vdW-DF2": {"lowest site": {"place": "a hexagon's centre", "nearest_neighbours_A": "3 S at 2.21", "size_of_the_adatom's_moment_muB": 0.0}, "saddle of the easiest hop": {"place": "0.8 Å from a hexagon's centre", "nearest_neighbours_A": "2 S at 2.29, 1 S at 2.92, 1 Mo at 3.16", "size_of_the_adatom's_moment_muB": 2.18}}, "PBEsol": {"lowest site": {"place": "a hexagon's centre", "nearest_neighbours_A": "3 S at 2.19", "size_of_the_adatom's_moment_muB": 0.0}, "saddle of the easiest hop": {"place": "0.8 Å from a hexagon's centre", "nearest_neighbours_A": "2 S at 2.26, 1 S at 2.84, 1 Mo at 3.09", "size_of_the_adatom's_moment_muB": 2.11}}}, "clean_surface": {"band_edges_on_a_Γ_centred_3x3_mesh_from_the_vacuum_eV": {"r²SCAN+rVV10": [-5.96, -4.88], "HSE06+D3(BJ)": [-6.21, -4.76]}, "the_same_at_the_k_points_of_the_adatom's_runs,_which_can_miss_the_edges": {"r²SCAN+rVV10": [-5.96, -4.68], "HSE06+D3(BJ)": [-6.21, -4.53]}}, "free_atom": {"moment_muB": {"r²SCAN+rVV10": 4.0, "rev-vdW-DF2": 3.5, "PBEsol": 4.0, "HSE06+D3(BJ)": 2.0}, "note": "Each is that method's lowest state, while the real atom has 2 unpaired electrons (by ASE's table)."}, "notes_on_the_results": {"doubts": ["In r²SCAN+rVV10 the saddle of the hop and other site 1 have partly filled or nearly touching levels, so the energy and moment there may depend on the cell and the k-mesh, and no polaron was sought.", "For the saddle of the hop, the program warned in HSE06+D3(BJ) of excitonic instability.", "For the saddle of the hop, the program warned in HSE06+D3(BJ) that the state's uneven filling of the k-points may be an artefact of exact exchange.", "In HSE06+D3(BJ) the saddle of the hop has partly filled or nearly touching levels, so the energy and moment there may depend on the cell and the k-mesh, and no polaron was sought.", "In rev-vdW-DF2 and PBEsol the spin differs between a site and its saddle. The barrier assumes that it changes freely, and a crossing of the two states elsewhere on the path could lie higher.", "The methods give the adatom unlike spins at its lowest site, with 2.0 μB in r²SCAN+rVV10, 0.0 μB in rev-vdW-DF2, 0.0 μB in PBEsol and 2.0 μB in HSE06+D3(BJ)."]}, "run_times": ["r²SCAN+rVV10 scan of a sheet's lattice constant in the DFT code (3 atoms): 13 s on 8 vCPUs (AMD EPYC).", "r²SCAN+rVV10 relaxation of a clean slab (48 atoms): 144 s on 16 vCPUs (AMD EPYC).", "search for sites and paths on the learned potential PET-MAD-S v1.6.0 (49 atoms): 125 s on 8 vCPUs (Intel Xeon).", "r²SCAN+rVV10 single points that steer the search in the DFT code, 2 runs (49 atoms): 280 to 715 s each on 16 vCPUs (Intel Xeon).", "search for sites and paths on the learned potential PET-MAD-S v1.6.0, corrected to the DFT points so far, 7 runs (49 atoms): 93 to 165 s each on 8 vCPUs (AMD EPYC).", "r²SCAN+rVV10 points that settle a minimum, and its search for lower states, in the DFT code, 2 runs (49 atoms): 332 to 540 s each on 16 vCPUs (AMD EPYC).", "r²SCAN+rVV10 points that settle a saddle, and its search for lower states, in the DFT code (49 atoms): 379 s on 16 vCPUs (Intel Xeon).", "r²SCAN+rVV10 single point of a clean slab, with the search for lower states, in the DFT code (48 atoms): 347 s on 16 vCPUs (Intel Xeon).", "r²SCAN+rVV10 states of a free atom in the DFT code (1 atoms): 146 s on 8 vCPUs (AMD EPYC).", "r²SCAN+rVV10 single point of a clean slab, for its band edges, in the DFT code (48 atoms): 10 s on 32 vCPUs (AMD EPYC).", "r²SCAN+rVV10 single points for the adatom's vibrations in the DFT code, 2 runs (49 atoms): 199 to 385 s each on 16 vCPUs (Intel Xeon).", "rev-vdW-DF2 scan of a sheet's lattice constant in the DFT code (3 atoms): 16 s on 8 vCPUs (AMD EPYC).", "rev-vdW-DF2 relaxation of a clean slab, 2 runs (48 atoms): 19 to 127 s each on 16 vCPUs (AMD EPYC 9755, Intel Xeon 6975P-C).", "rev-vdW-DF2 single point of a clean slab, with the search for lower states, in the DFT code (48 atoms): 40 s on 16 vCPUs (AMD EPYC).", "rev-vdW-DF2 states of a free atom in the DFT code (1 atoms): 72 s on 8 vCPUs (AMD EPYC).", "rev-vdW-DF2 points that settle a minimum, and its search for lower states, in the DFT code, 3 runs (49 atoms): 217 to 704 s each on 16 vCPUs (AMD EPYC, Intel Xeon).", "rev-vdW-DF2 points that settle a saddle, and its search for lower states, in the DFT code (49 atoms): 726 s on 16 vCPUs (Intel Xeon).", "PBEsol scan of a sheet's lattice constant in the DFT code (3 atoms): 12 s on 8 vCPUs (AMD EPYC).", "PBEsol relaxation of a clean slab, 2 runs (48 atoms): 16 to 60 s each on 16 vCPUs (AMD EPYC 9755, Intel Xeon).", "PBEsol single point of a clean slab, with the search for lower states, in the DFT code (48 atoms): 49 s on 16 vCPUs (AMD EPYC 9755).", "PBEsol states of a free atom in the DFT code (1 atoms): 24 s on 8 vCPUs (AMD EPYC).", "PBEsol points that settle a minimum, and its search for lower states, in the DFT code, 3 runs (49 atoms): 201 to 368 s each on 16 vCPUs (AMD EPYC, Intel Xeon).", "PBEsol points that settle a saddle, and its search for lower states, in the DFT code (49 atoms): 271 s on 16 vCPUs (Intel Xeon).", "PBEsol single points that steer the search in the DFT code (49 atoms): 114 s on 16 vCPUs (Intel Xeon).", "HSE06+D3(BJ) single point of a clean slab, with the search for lower states, in the DFT code (48 atoms): 27 s on one H100.", "HSE06+D3(BJ) states of a free atom in the DFT code (1 atoms): 34 s on 8 vCPUs (AMD EPYC).", "HSE06+D3(BJ) single point of a clean slab, for its band edges, in the DFT code (48 atoms): 8 s on one H100.", "HSE06+D3(BJ) single points, with the search for lower states, in the DFT code (49 atoms): 2,033 s on 32 vCPUs (Intel Xeon)."]}